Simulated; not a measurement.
{"formula": "Na5V3F14", "space_group": "Cccm", "property": "Bader charges", "method": {"name": "r²SCAN+U (U = 1 eV on V), with Bader's analysis of the density", "program": "our DFT code", "known_error": "In our tests on over 100 crystals, our DFT code's and VASP's mean charges of an element differed by 0.01 e in the median, and by about 0.3 e at most, in perchlorates, where our DFT code's match a calculation with all the electrons."}, "notes": ["A Bader charge is not an oxidation state: in a salt it's usually smaller, and in an alloy it also counts how the atoms share the space.", "Our own script averages the atoms' charges, and gives any maximum of the density on a bond between two like atoms of a non-metal or metalloid to those atoms.", "The remaining notes are on the crystal's structure and ground state.", "The crystal's structure is within 0.1 Å of space group P4/mnc.", "In our tests on five chlorides and bromides, the gap in r²SCAN with a U was up to 1.5 eV too narrow. We have tested no fluoride, whose gap may be several eV too narrow.", "r²SCAN+U can choose the wrong magnetic order, or give one to a crystal that really has none.", "With a U, an order of the d orbitals can distort a crystal far more than it really does."], "caution": "The crystal's structure or ground state is in some doubt; see the notes after the results.", "values": {"mean_charges_e": {"Na": 0.92, "V": 2.11, "F": -0.78}, "mean_basin_volumes_Å3": {"Na": 8.8, "V": 7.7, "F": 14.8}}, "structure": {"cell": {"a": 10.284, "b": 10.331, "c": 10.342}, "sites": [["Na", "4e", 0.25, 0.25, 0], ["Na", "8g", 0.2199, 0, 0.25], ["Na", "8h", 0, 0.2786, 0.25], ["V", "4c", 0, 0, 0], ["V", "4d", 0, 0.5, 0], ["V", "4f", 0.25, 0.75, 0], ["F", "8k", 0.25, 0.25, 0.3156], ["F", "8l", 0.0789, 0.6767, 0], ["F", "8l", 0.1778, 0.9256, 0], ["F", "16m", 0.0711, 0.1141, 0.1282], ["F", "16m", 0.1125, 0.4274, 0.1283]], "relaxed_in": "r²SCAN+U (U = 1 eV on V)", "starting_structure": "a calculated one from the Materials Cloud three-dimensional crystals database, as copied in the data set Massive Atomic Diversity"}, "ground_state": {"method": "r²SCAN+U", "program": "our DFT code", "energy_above_hull_meV_per_atom": 10, "magnetic_order": "antiferromagnetic", "kind_of_order_is_decided_in_this_method": false}, "notes_on_the_results": {"notes": ["The remaining notes are on the crystal's structure and ground state.", "The crystal's relaxation began in space group P4/mnc with 44 atoms in the primitive cell, and didn't keep that symmetry.", "The magnetic order is undecided, since the lowest states are too close to rank with confidence."]}, "run_times": {"this_property": ["Our DFT code, r²SCAN+U single point with Bader charges (44 atoms, 72 k-points, spin-polarised): 81 s on 16 vCPUs (AMD EPYC)."]}}